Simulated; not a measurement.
{"material": "W(110) on Al-ended Ti₂AlN(0001) (211 MAX structure)", "family": "metal films on conducting carbides and nitrides", "design": {"metal": "W(110)", "substrate": "Ti2AlN(0001):Al"}, "interface": "W(110) on Al-ended Ti₂AlN(0001) (211 MAX structure)", "metal_structure": "bcc", "model": "A clean film on a clean face, at 0 K. It is strained to a common cell with at least six of its atoms to a layer, and never to a smaller one or a multiple of that, even where the two lattices match, so it usually meets the face at many different sites. The work of adhesion is the work to part them, or twice the metal's surface energy if that is less. The contact angle follows from it by the Young–Dupré equation.", "method": "r²SCAN+rVV10 with PAW at 450 eV, in the DFT code. The learned potential PET-MAD searched for the face's reconstruction and the film's placing, and DFT relaxed the lowest that it found, with the ceramic's lower half held and the film's outer layers rigid. There is no dipole correction. Each material's crystal and surface energy, and an insulator's band edges, were calculated once beforehand, and aren't among this design's timed runs.", "check_against_measurements": {"summary": "The work of adhesion was compared with published wetting, mostly read at second hand (Samsonov 1980, Xiao 1996, Nicholas 1998, Frage 2002, and others). Nearly all is of liquid drops, whose works were divided by 0.78, the median ratio of the liquids' measured tensions to the calculated surface energies. Only six pairs on these crystals were scored, too few for a verdict. Changes between Ag, Cu, Co and Ni on TiN were 0.89 J/m² off, against 1.68 for predicting none. The one change of substrate was 2.7 J/m² off, against a single doubtful angle for Co on ZrN, so the least change is supported only for a change of metal. On TiN and TiC, Ag, Cu, Co and Sn came out 0.5 to 1.2 J/m² too high. Pairs that reacted in the laboratory or were disputed were left out, though some are allowed here, such as Co on TiC. The angle was not scored, and the height is unchecked. Those six are all on the rock salt structure. Two that were found later, Cu on Mo₂C and Ag on Ti₂SnC, were missed by 0.1 and 0.2 J/m². The second was calculated to wet fully, so its value is just twice silver's surface energy. The other structures are unchecked, as are films of Sb, Bi and compounds.", "properties": {"work of adhesion": {"bar": "missed, with an error in a change of 1.30 J/m² where at most 0.45 was allowed, on 4 independent changes where 8 were needed", "least_change_taken_as_resolved": "1.5 J/m²"}}}, "warnings": ["This face's ending names its highest atoms, or an ionic crystal's highest cation, which needn't make up its whole outer plane."], "work_of_adhesion_J_per_m2": 4.84, "work_to_part_J_per_m2": 4.84, "work_to_part_before_sides_relax_J_per_m2": 4.97, "work_to_part_by_PET_MAD_J_per_m2": 4.3, "given_back_as_sides_relax_J_per_m2": {"film": 0.06, "ceramic": 0.08}, "contact_angle_degrees": 76, "metal_surface_energy_J_per_m2": 3.91, "ceramic_surface_energy_mean_of_both_faces_J_per_m2": 2.55, "first_layer_above_highest_ceramic_atom_angstrom": 2.17, "first_layer_to_nearest_ceramic_atom": {"W–Al": {"least_angstrom": 2.64, "mean_angstrom": 2.69, "film_atoms": 11, "film_atoms_near_the_least": 11, "near_means_within_angstrom": 0.35}, "W–Ti": {"least_angstrom": 4.47, "mean_angstrom": 4.57, "film_atoms": 11, "film_atoms_near_the_least": 11, "near_means_within_angstrom": 0.35}, "W–N": {"least_angstrom": 5.7, "mean_angstrom": 5.76, "film_atoms": 11, "film_atoms_near_the_least": 11, "near_means_within_angstrom": 0.35}}, "in_the_top_angstrom_of_a_cell_of_the_bare_face": "1 Al", "area_angstrom2": 76.4, "film_principal_strains": [0.0018, -0.0184], "angle_as_laid_between_film_shortest_in_plane_bond_and_face_shortest_repeat_degrees": 0.0, "k_mesh": [5, 2, 1], "crystals": ["Ti₂AlN is indexed in P63/mmc, with a = 2.971 Å, c = 13.601 Å, as DFT relaxed it. It started from the Materials Project's entry mp-4978, which PET-MAD relaxed first."], "structure_relaxed_by_PET_MAD": {"cell_angstrom": [[4.456, 2.573, 0.0], [-7.427, 12.864, 0.0], [0.0, 0.0, 31.329]], "elements": ["Al", "Al", "Al", "Al", "Al", "Al", "Al", "Al", "Al", "Al", "Ti", "Ti", "Ti", "Ti", "Ti", "Ti", "Ti", "Ti", "Ti", "Ti", "N", "N", "N", "N", "N", "N", "N", "N", "N", "N", "Ti", "Ti", "Ti", "Ti", "Ti", "Ti", "Ti", "Ti", "Ti", "Ti", "Al", "Al", "Al", "Al", "Al", "Al", "Al", "Al", "Al", "Al", "Ti", "Ti", "Ti", "Ti", "Ti", "Ti", "Ti", "Ti", "Ti", "Ti", "N", "N", "N", "N", "N", "N", "N", "N", "N", "N", "Ti", "Ti", "Ti", "Ti", "Ti", "Ti", "Ti", "Ti", "Ti", "Ti", "W", "W", "W", "W", "W", "W", "W", "W", "W", "W", "W", "W", "W", "W", "W", "W", "W", "W", "W", "W", "W", "W", "W", "W", "W", "W", "W", "W", "W", "W", "W", "W", "W", "W", "W", "W", "W", "W", "W", "W", "W", "W", "W", "W"], "positions_angstrom": [[-1.747, 11.122, 16.889], [-4.572, 11.209, 16.813], [-0.16, 8.51, 16.94], [-3.226, 8.532, 16.928], [1.518, 5.96, 16.885], [-1.543, 5.938, 16.919], [3.104, 3.502, 16.835], [0.095, 3.441, 16.857], [-2.915, 13.861, 16.803], [1.624, 0.981, 16.818], [-4.492, 9.421, 14.599], [-2.972, 12.017, 14.575], [-3.02, 6.837, 14.634], [-1.538, 9.412, 14.624], [-1.483, 4.274, 14.613], [-0.027, 6.839, 14.627], [0.049, 1.73, 14.581], [1.515, 4.287, 14.595], [-5.909, 12.034, 14.56], [3.023, 1.741, 14.567], [-5.944, 10.295, 13.413], [-4.437, 12.879, 13.397], [-4.491, 7.7, 13.449], [-2.995, 10.282, 13.432], [-2.99, 5.132, 13.458], [-1.518, 7.699, 13.46], [-1.469, 2.578, 13.426], [-0.001, 5.141, 13.445], [0.028, 0.019, 13.395], [1.513, 2.587, 13.408], [-1.496, 11.131, 12.272], [-4.453, 11.14, 12.258], [-0.022, 8.559, 12.293], [-2.99, 8.556, 12.286], [1.478, 6.005, 12.282], [-1.503, 5.994, 12.291], [2.986, 3.446, 12.257], [0.005, 3.442, 12.269], [-2.957, 13.726, 12.249], [1.504, 0.872, 12.249], [-4.456, 9.434, 10.035], [-2.971, 12.007, 10.035], [-2.971, 6.861, 10.035], [-1.485, 9.434, 10.035], [-1.485, 4.288, 10.035], [0.0, 6.861, 10.035], [0.0, 1.715, 10.035], [1.486, 4.288, 10.035], [-5.942, 12.007, 10.035], [2.971, 1.715, 10.035], [-1.487, 11.151, 7.791], [-4.458, 11.151, 7.791], [-0.002, 8.578, 7.791], [-2.973, 8.578, 7.791], [1.484, 6.005, 7.791], [-1.487, 6.005, 7.791], [2.969, 3.432, 7.791], [-0.002, 3.432, 7.791], [-2.973, 13.724, 7.791], [1.484, 0.859, 7.791], [-1.488, 12.866, 6.629], [-4.459, 12.866, 6.629], [-0.002, 10.294, 6.629], [-2.973, 10.294, 6.629], [1.483, 7.721, 6.629], [-1.488, 7.721, 6.629], [2.969, 5.148, 6.629], [-0.002, 5.148, 6.629], [4.454, 2.575, 6.629], [1.483, 2.575, 6.629], [-4.458, 9.436, 5.5], [-2.973, 12.009, 5.5], [-2.973, 6.863, 5.5], [-1.487, 9.436, 5.5], [-1.487, 4.29, 5.5], [-0.002, 6.863, 5.5], [-0.002, 1.717, 5.5], [1.484, 4.29, 5.5], [-5.944, 12.009, 5.5], [2.969, 1.717, 5.5], [-0.952, 14.981, 19.073], [-2.25, 12.658, 19.098], [0.903, 12.91, 19.098], [-2.702, 17.133, 19.041], [-4.071, 14.761, 19.051], [-4.379, 19.3, 19.068], [-5.77, 16.935, 19.049], [-6.091, 21.397, 19.13], [-2.997, 21.648, 19.097], [-7.856, 23.449, 19.124], [-4.745, 23.706, 19.138], [0.651, 15.15, 21.338], [-0.688, 12.815, 21.349], [-2.028, 10.48, 21.361], [-1.108, 17.255, 21.325], [-2.462, 14.916, 21.332], [-2.84, 19.367, 21.332], [-4.203, 17.024, 21.324], [-4.577, 21.475, 21.364], [-5.933, 19.135, 21.348], [-6.342, 23.582, 21.37], [-7.686, 21.242, 21.372], [-0.887, 15.04, 23.594], [-2.237, 12.702, 23.594], [0.869, 12.935, 23.594], [-2.642, 17.146, 23.594], [-3.993, 14.807, 23.594], [-4.398, 19.251, 23.594], [-5.748, 16.912, 23.594], [-6.154, 21.356, 23.594], [-3.048, 21.59, 23.594], [-7.909, 23.461, 23.594], [-4.803, 23.695, 23.594], [0.666, 15.157, 25.829], [-0.684, 12.818, 25.829], [-2.035, 10.479, 25.829], [-1.089, 17.262, 25.829], [-2.44, 14.924, 25.829], [-2.845, 19.368, 25.829], [-4.195, 17.029, 25.829], [-4.6, 21.473, 25.829], [-5.951, 19.134, 25.829], [-6.356, 23.578, 25.829], [-7.706, 21.239, 25.829]]}, "structure_relaxed_by_DFT": {"cell_angstrom": [[4.456, 2.573, 0.0], [-7.427, 12.864, 0.0], [0.0, 0.0, 31.329]], "elements": ["Al", "Al", "Al", "Al", "Al", "Al", "Al", "Al", "Al", "Al", "Ti", "Ti", "Ti", "Ti", "Ti", "Ti", "Ti", "Ti", "Ti", "Ti", "N", "N", "N", "N", "N", "N", "N", "N", "N", "N", "Ti", "Ti", "Ti", "Ti", "Ti", "Ti", "Ti", "Ti", "Ti", "Ti", "Al", "Al", "Al", "Al", "Al", "Al", "Al", "Al", "Al", "Al", "Ti", "Ti", "Ti", "Ti", "Ti", "Ti", "Ti", "Ti", "Ti", "Ti", "N", "N", "N", "N", "N", "N", "N", "N", "N", "N", "Ti", "Ti", "Ti", "Ti", "Ti", "Ti", "Ti", "Ti", "Ti", "Ti", "W", "W", "W", "W", "W", "W", "W", "W", "W", "W", "W", "W", "W", "W", "W", "W", "W", "W", "W", "W", "W", "W", "W", "W", "W", "W", "W", "W", "W", "W", "W", "W", "W", "W", "W", "W", "W", "W", "W", "W", "W", "W", "W", "W"], "positions_angstrom": [[-1.743, 11.086, 16.879], [-4.536, 11.254, 16.802], [-0.192, 8.48, 16.917], [-3.25, 8.48, 16.917], [1.483, 5.982, 16.868], [-1.578, 5.936, 16.897], [3.108, 3.546, 16.827], [0.076, 3.473, 16.843], [-2.875, 13.905, 16.79], [1.65, 1.028, 16.813], [-4.48, 9.43, 14.602], [-2.953, 12.04, 14.58], [-3.017, 6.819, 14.629], [-1.532, 9.398, 14.621], [-1.482, 4.261, 14.612], [-0.026, 6.822, 14.625], [0.051, 1.726, 14.579], [1.516, 4.279, 14.595], [-5.896, 12.051, 14.562], [3.028, 1.748, 14.565], [-5.929, 10.307, 13.42], [-4.424, 12.889, 13.4], [-4.484, 7.698, 13.463], [-2.983, 10.289, 13.449], [-2.989, 5.12, 13.458], [-1.515, 7.689, 13.465], [-1.466, 2.571, 13.426], [0.001, 5.13, 13.444], [0.036, 0.023, 13.396], [1.518, 2.586, 13.408], [-1.486, 11.135, 12.27], [-4.44, 11.146, 12.256], [-0.019, 8.559, 12.287], [-2.985, 8.558, 12.281], [1.481, 6.002, 12.274], [-1.501, 5.992, 12.284], [2.991, 3.447, 12.249], [0.008, 3.44, 12.261], [-2.945, 13.73, 12.244], [1.513, 0.874, 12.242], [-4.456, 9.434, 10.035], [-2.971, 12.007, 10.035], [-2.971, 6.861, 10.035], [-1.485, 9.434, 10.035], [-1.485, 4.288, 10.035], [0.0, 6.861, 10.035], [0.0, 1.715, 10.035], [1.486, 4.288, 10.035], [-5.942, 12.007, 10.035], [2.971, 1.715, 10.035], [-1.487, 11.151, 7.791], [-4.458, 11.151, 7.791], [-0.002, 8.578, 7.791], [-2.973, 8.578, 7.791], [1.484, 6.005, 7.791], [-1.487, 6.005, 7.791], [2.969, 3.432, 7.791], [-0.002, 3.432, 7.791], [-2.973, 13.724, 7.791], [1.484, 0.859, 7.791], [-1.488, 12.866, 6.629], [-4.459, 12.866, 6.629], [-0.002, 10.294, 6.629], [-2.973, 10.294, 6.629], [1.483, 7.721, 6.629], [-1.488, 7.721, 6.629], [2.969, 5.148, 6.629], [-0.002, 5.148, 6.629], [4.454, 2.575, 6.629], [1.483, 2.575, 6.629], [-4.458, 9.436, 5.5], [-2.973, 12.009, 5.5], [-2.973, 6.863, 5.5], [-1.487, 9.436, 5.5], [-1.487, 4.29, 5.5], [-0.002, 6.863, 5.5], [-0.002, 1.717, 5.5], [1.484, 4.29, 5.5], [-5.944, 12.009, 5.5], [2.969, 1.717, 5.5], [-0.995, 15.002, 19.077], [-2.304, 12.678, 19.098], [0.858, 12.935, 19.113], [-2.732, 17.149, 19.051], [-4.103, 14.78, 19.057], [-4.418, 19.303, 19.07], [-5.804, 16.944, 19.057], [-6.126, 21.409, 19.114], [-3.038, 21.65, 19.091], [-7.886, 23.484, 19.133], [-4.772, 23.737, 19.128], [0.622, 15.167, 21.315], [-0.72, 12.826, 21.324], [-2.059, 10.488, 21.338], [-1.135, 17.274, 21.306], [-2.489, 14.935, 21.312], [-2.87, 19.39, 21.309], [-4.232, 17.045, 21.304], [-4.608, 21.5, 21.332], [-5.965, 19.16, 21.32], [-6.369, 23.592, 21.345], [-7.714, 21.262, 21.342], [-0.913, 15.056, 23.571], [-2.264, 12.717, 23.571], [0.842, 12.951, 23.571], [-2.669, 17.161, 23.571], [-4.019, 14.822, 23.571], [-4.424, 19.266, 23.571], [-5.775, 16.927, 23.571], [-6.18, 21.372, 23.571], [-3.074, 21.605, 23.571], [-7.936, 23.477, 23.571], [-4.83, 23.71, 23.571], [0.64, 15.173, 25.806], [-0.711, 12.834, 25.806], [-2.061, 10.495, 25.806], [-1.116, 17.278, 25.806], [-2.466, 14.939, 25.806], [-2.871, 19.383, 25.806], [-4.222, 17.044, 25.806], [-4.627, 21.488, 25.806], [-5.977, 19.149, 25.806], [-6.382, 23.594, 25.806], [-7.733, 21.254, 25.806]]}, "run_times": ["search of a film's placings with PET-MAD (124 atoms): 65 s on 16 vCPUs (AMD EPYC).", "r²SCAN+rVV10 relaxation of a slab, 5 runs (44 to 124 atoms): 39 to 461 s each on 16 vCPUs (AMD EPYC, Intel Xeon)."]}